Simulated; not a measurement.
{"formula": "C18H24CuN12O10V2", "space_group": "P-1", "property": "electric field gradients and quadrupole couplings", "method": {"name": "r²SCAN+rVV10", "program": "dft", "known_error": "In our tests on 74 crystals, none a known magnet or with a U, 83 quadrupole couplings lay typically 10% from the measured ones, but small ones can be far off, and in four salts with nearly degenerate d orbitals Fe's Mössbauer splittings were mostly 1.6 to 3 times too large."}, "notes": ["The gradients are for atoms at rest. Vzz is the tensor's principal value of largest size. A coupling is the size of eQVzz/h, for the isotope's tabulated quadrupole moment Q (Stone, IAEA, INDC(NDS)-0833, 2021). A site's number counts its element's sites in the structure's order.", "The gradients are those of the magnetic state, whose order, uneven filling of the orbitals or slight distortion can give a site a gradient or an asymmetry that the structure's symmetry forbids. Where it makes a site's atoms differ, the largest is given. An NQR line leaves out the hyperfine field of that order, which would split it.", "Our tests had no ²H, and no ¹⁴N in a molecule. Where water or a CH₃, NH₃ or NH₄ group turns, a measured coupling is an average, and can be far smaller.", "The remaining notes are on the crystal's structure and ground state.", "Without a U, the gap in r²SCAN+rVV10 of a compound with moments on an open d shell can be several times too narrow.", "r²SCAN+rVV10 can choose the wrong magnetic order, or give one to a crystal that really has none."], "caution": "Some of these results are doubtful; see the notes after them.", "structure": {"cell": {"a": 8.289, "b": 8.825, "c": 9.871, "alpha": 86.71, "beta": 66.51, "gamma": 88.26}, "sites": [["Cu", "1a", 0, 0, 0], ["V", "2i", 0.1773, 0.2169, 0.6071], ["C", "2i", 0.0305, 0.1728, 0.2396], ["C", "2i", 0.0885, 0.3172, 0.0411], ["C", "2i", 0.0977, 0.4064, 0.1467], ["C", "2i", 0.316, 0.8497, 0.042], ["C", "2i", 0.374, 0.4621, 0.6953], ["C", "2i", 0.3739, 0.9296, 0.8158], ["C", "2i", 0.4568, 0.732, 0.3952], ["C", "2i", 0.4685, 0.5123, 0.2971], ["C", "2i", 0.4903, 0.8197, 0.9623], ["O", "2i", 0.0094, 0.6891, 0.4341], ["O", "2i", 0.0819, 0.1485, 0.7746], ["O", "2i", 0.1116, 0.4148, 0.5829], ["O", "2i", 0.1944, 0.0703, 0.4728], ["O", "2i", 0.353, 0.0846, 0.4989], ["N", "2i", 0.0467, 0.1719, 0.1007], ["N", "2i", 0.0614, 0.3127, 0.2707], ["N", "2i", 0.2456, 0.9188, 0.9492], ["N", "2i", 0.3644, 0.6358, 0.3542], ["N", "2i", 0.3827, 0.324, 0.6342], ["N", "2i", 0.476, 0.1292, 0.1803], ["H", "2i", 0.0056, 0.9218, 0.6802], ["H", "2i", 0.0415, 0.3398, 0.3766], ["H", "2i", 0.1089, 0.3455, 0.9281], ["H", "2i", 0.1247, 0.5253, 0.1448], ["H", "2i", 0.2367, 0.828, 0.158], ["H", "2i", 0.2332, 0.6484, 0.3731], ["H", "2i", 0.2569, 0.5318, 0.7284], ["H", "2i", 0.3629, 0.9754, 0.7161], ["H", "2i", 0.3578, 0.1252, 0.2688], ["H", "2i", 0.4061, 0.8383, 0.4457], ["H", "2i", 0.4091, 0.2305, 0.0057], ["H", "2i", 0.4229, 0.4185, 0.2572]], "relaxed_in": "r²SCAN+rVV10", "starting_structure": "a measured one from the Crystallography Open Database"}, "values": {"sites": {"Cu": {"Vzz_1e21_V_per_m2": -9.67, "asymmetry": 0.04, "Vzz_axis": "at 89° to its shortest bond (to N)", "isotope": "63Cu", "quadrupole_coupling_size_MHz": 51.4, "highest_NQR_line_MHz": 25.7}, "V": {"Vzz_1e21_V_per_m2": 5.08, "asymmetry": 0.92, "isotope": "51V", "quadrupole_coupling_size_MHz": 6.39, "highest_NQR_line_MHz": 1.24}, "C1": {"Vzz_1e21_V_per_m2": -2.15, "asymmetry": 0.09}, "C2": {"Vzz_1e21_V_per_m2": -2.15, "asymmetry": 0.04}, "C3": {"Vzz_1e21_V_per_m2": -2.3, "asymmetry": 0.45}, "C4": {"Vzz_1e21_V_per_m2": -2.06, "asymmetry": 0.07}, "C5": {"Vzz_1e21_V_per_m2": -2.11, "asymmetry": 0.13}, "C6": {"Vzz_1e21_V_per_m2": -2.21, "asymmetry": 0.09}, "C7": {"Vzz_1e21_V_per_m2": -2.11, "asymmetry": 0.1}, "C8": {"Vzz_1e21_V_per_m2": -2.25, "asymmetry": 0.49}, "C9": {"Vzz_1e21_V_per_m2": -2.35, "asymmetry": 0.51}, "O1": {"Vzz_1e21_V_per_m2": 26.2, "asymmetry": 0.6, "isotope": "17O", "quadrupole_coupling_size_MHz": 16.2, "highest_NQR_line_MHz": 4.59}, "O2": {"Vzz_1e21_V_per_m2": -1.45, "asymmetry": 0.52, "isotope": "17O", "quadrupole_coupling_size_MHz": 0.898, "highest_NQR_line_MHz": 0.257}, "O3": {"Vzz_1e21_V_per_m2": 27.1, "asymmetry": 0.53, "isotope": "17O", "quadrupole_coupling_size_MHz": 16.8, "highest_NQR_line_MHz": 4.79}, "O4": {"Vzz_1e21_V_per_m2": 26.2, "asymmetry": 0.55, "isotope": "17O", "quadrupole_coupling_size_MHz": 16.2, "highest_NQR_line_MHz": 4.63}, "O5": {"Vzz_1e21_V_per_m2": 26.4, "asymmetry": 0.56, "isotope": "17O", "quadrupole_coupling_size_MHz": 16.3, "highest_NQR_line_MHz": 4.65}, "N1": {"Vzz_1e21_V_per_m2": -4.64, "asymmetry": 0.51, "isotope": "14N", "quadrupole_coupling_size_MHz": 2.29, "highest_NQR_line_MHz": 2.01}, "N2": {"Vzz_1e21_V_per_m2": -3.16, "asymmetry": 0.85, "isotope": "14N", "quadrupole_coupling_size_MHz": 1.56, "highest_NQR_line_MHz": 1.5}, "N3": {"Vzz_1e21_V_per_m2": -4.66, "asymmetry": 0.48, "isotope": "14N", "quadrupole_coupling_size_MHz": 2.3, "highest_NQR_line_MHz": 2.01}, "N4": {"Vzz_1e21_V_per_m2": -3.33, "asymmetry": 0.74, "isotope": "14N", "quadrupole_coupling_size_MHz": 1.64, "highest_NQR_line_MHz": 1.54}, "N5": {"Vzz_1e21_V_per_m2": -3.96, "asymmetry": 0.81, "isotope": "14N", "quadrupole_coupling_size_MHz": 1.96, "highest_NQR_line_MHz": 1.86}, "N6": {"Vzz_1e21_V_per_m2": -4.06, "asymmetry": 0.36, "isotope": "14N", "quadrupole_coupling_size_MHz": 2.01, "highest_NQR_line_MHz": 1.68}, "H1": {"Vzz_1e21_V_per_m2": 2.81, "asymmetry": 0.09, "isotope": "2H", "quadrupole_coupling_size_MHz": 0.194, "highest_NQR_line_MHz": 0.15}, "H2": {"Vzz_1e21_V_per_m2": 2.7, "asymmetry": 0.11, "isotope": "2H", "quadrupole_coupling_size_MHz": 0.186, "highest_NQR_line_MHz": 0.145}, "H3": {"Vzz_1e21_V_per_m2": 3.0, "asymmetry": 0.07, "isotope": "2H", "quadrupole_coupling_size_MHz": 0.207, "highest_NQR_line_MHz": 0.159}, "H4": {"Vzz_1e21_V_per_m2": 2.97, "asymmetry": 0.09, "isotope": "2H", "quadrupole_coupling_size_MHz": 0.205, "highest_NQR_line_MHz": 0.159}, "H5": {"Vzz_1e21_V_per_m2": 2.96, "asymmetry": 0.08, "isotope": "2H", "quadrupole_coupling_size_MHz": 0.204, "highest_NQR_line_MHz": 0.157}, "H6": {"Vzz_1e21_V_per_m2": 2.68, "asymmetry": 0.17, "isotope": "2H", "quadrupole_coupling_size_MHz": 0.185, "highest_NQR_line_MHz": 0.147}, "H7": {"Vzz_1e21_V_per_m2": 2.95, "asymmetry": 0.08, "isotope": "2H", "quadrupole_coupling_size_MHz": 0.204, "highest_NQR_line_MHz": 0.157}, "H8": {"Vzz_1e21_V_per_m2": 2.8, "asymmetry": 0.08, "isotope": "2H", "quadrupole_coupling_size_MHz": 0.193, "highest_NQR_line_MHz": 0.149}, "H9": {"Vzz_1e21_V_per_m2": 3.13, "asymmetry": 0.13, "isotope": "2H", "quadrupole_coupling_size_MHz": 0.216, "highest_NQR_line_MHz": 0.169}, "H10": {"Vzz_1e21_V_per_m2": 2.74, "asymmetry": 0.1, "isotope": "2H", "quadrupole_coupling_size_MHz": 0.19, "highest_NQR_line_MHz": 0.147}, "H11": {"Vzz_1e21_V_per_m2": 2.93, "asymmetry": 0.1, "isotope": "2H", "quadrupole_coupling_size_MHz": 0.203, "highest_NQR_line_MHz": 0.157}, "H12": {"Vzz_1e21_V_per_m2": 3.01, "asymmetry": 0.09, "isotope": "2H", "quadrupole_coupling_size_MHz": 0.208, "highest_NQR_line_MHz": 0.161}}}, "ground_state": {"method": "r²SCAN+rVV10", "program": "dft", "energy_above_hull_meV_per_atom": 336, "magnetic_order": "ferromagnetic", "kind_of_order_is_decided_in_this_method": false}, "notes_on_the_results": {"notes": ["By Löwdin's projections, Cu's d orbitals hold 9.29 electrons, and dxy + dx²−y² − (dxz + dyz)/2 − dz² is −0.58, with z along the axis of Vzz. These counts move charge from anions to cations, so they compare only between sites with like neighbours, and to about 0.03 electron. A positive imbalance makes Vzz more positive, but uneven p orbitals, which aren't counted, often outweigh it.", "Where the asymmetry is near 1, Vzz's sign and axis say little.", "The remaining notes are on the crystal's structure and ground state.", "The magnetic order is undecided, since the lowest states are too close to rank with confidence. The spins lie 8.3 Å or more apart and hardly couple, so they would be paramagnetic at all but the lowest temperatures."]}, "run_times": {"this_property": ["r²SCAN+rVV10 single point with electric field gradients (67 atoms, 80 k-points, spin-polarised): 4.1 min on 16 vCPUs (Intel Xeon).", "r²SCAN+rVV10 single point (67 atoms, 80 k-points, spin-polarised): 5.9 min on 16 vCPUs (Intel Xeon).", "Together these used 2.7 vCPU-hours."]}}